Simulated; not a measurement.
{"formula": "LiTl2US4", "space_group": "P2/m", "property": "refractive index and optical absorption", "method": {"name": "r²SCAN by independent particles, moved to HSE06's gap, without excitons, local fields, phonons or spin–orbit coupling", "program": "dft", "known_error": "We have no test on magnets, and in our tests on 54 other crystals with direct gaps over 1.2 eV, it missed the refractive index measured below the gap by 3% on average."}, "notes": ["Spin–orbit coupling, which is left out, splits a partly filled f shell, and may change the gap and this spectrum markedly.", "The onsets share the error of HSE06's gap. We have no test on such magnets, and in our tests on four magnetic dioxides of actinides HSE06 missed the measured gap by 0.3 eV on average.", "The remaining notes are on the crystal's structure and ground state.", "A partly filled 5f shell has several states in r²SCAN, and a calculation can end in one that is up to 0.1 eV per atom above the lowest, with another gap and another ranking of the magnetic orders.", "The ground state's moments on uranium are the spins alone, without the orbital moments that spin–orbit coupling brings. The real moments on uranium, and their order, may be quite different, or they may vanish.", "r²SCAN puts the filled 5f levels of uranium too high and the empty ones too low, so the real gap may be much wider than r²SCAN's.", "The ground state's two gaps alone don't show whether spin–orbit coupling has inverted the bands.", "With spin–orbit coupling a gap in r²SCAN is usually too narrow, unless the bands are inverted, so it needn't be nearer the real one than the gap without.", "r²SCAN can choose the wrong magnetic order, or give one to a crystal that really has none."], "caution": "Some of these results are doubtful; see the notes after them.", "structure": {"cell": {"a": 6.578, "b": 4.062, "c": 7.754, "beta": 106.65}, "sites": [["Li", "1a", 0, 0, 0], ["Tl", "1f", 0, 0.5, 0.5], ["Tl", "1g", 0.5, 0, 0.5], ["U", "1e", 0.5, 0.5, 0], ["S", "2m", 0.273, 0, 0.8084], ["S", "2n", 0.2539, 0.5, 0.1967]], "relaxed_in": "r²SCAN", "starting_structure": "a calculated one from the Alexandria database"}, "values": {"refractive_index_at_long_wavelengths": 2.71, "electronic_permittivity": 7.35, "refractive_index_at_589_nm": 3.06, "refractive_index_at_589_nm_by_polarisation": {"at 35° from a": 2.83, "along b": 2.96, "at 19° from c": 3.37}, "birefringence_at_long_wavelengths": 0.346, "birefringence_at_589_nm": 0.54, "abbe_number": null, "onset_of_direct_absorption_at_1_per_μm_eV": 2.14, "onset_above_band_gap_eV": 0.49, "onset_of_direct_absorption_at_10_per_μm_eV": 2.87, "direct_absorption_at_589_nm_per_μm": 0.67, "efficiency_of_an_ideal_solar_cell_0.5_μm_thick_by_direct_absorption_percent": 17.4}, "ground_state": {"method": "r²SCAN", "program": "dft", "energy_above_hull_meV_per_atom": 16, "magnetic_order": "antiferromagnetic"}, "notes_on_the_results": {"notes": ["Every transition is moved up by 0.71 eV, which makes the least direct gap 1.72 eV, as in HSE06. The band gap in HSE06 is 1.65 eV, and without phonons nothing is absorbed between the two.", "The transition across r²SCAN's least direct gap is forbidden or nearly so: its Kane energy 2|p|²/m is under 0.01 eV. The first transition at that point whose mean Kane energy is 1 eV or more lies 2.16 eV higher.", "Direct absorption that is under 1 per μm, but can still matter in a thick piece, begins at the least direct gap of 1.72 eV.", "Some polarisation reaches 1 per μm at 1.97 eV, and at 2.35 eV all of them do, a spread of 0.38 eV. The first polarisation lies at 15° from c and the last along b, 90° apart. In between, the strongest absorption falls back to 1.2 per μm, at 2.07 eV.", "Up to 9 eV, the mean ε₂, smoothed by 0.1 eV, has a peak of 10 at 5.7 eV.", "Light of 589 nm lies above the direct gap, so the index there is the real part of a complex one, which we haven't tested and which can change fast with the wavelength. The mean index rises by 0.2809 from 656 to 486 nm, for an Abbe number of 7.3, which doesn't count, since the crystal absorbs at or near those wavelengths.", "Sunlight (AM1.5G) offers 24.2 mA/cm² above the band gap of 1.65 eV, of which a film 500 nm thick on a mirror, with no reflection at its front, absorbs 14.2 by direct transitions. With only the radiative loss of a perfect absorber with that gap, a film's efficiency would be 17.4%.", "In a magnet one shift for all transitions is crude, and those within an ion's own shell, which colour many such crystals, are missing. With Tl and uranium, spin–orbit coupling could lower the edge by anything from almost nothing to about 1.2 eV, and no value from this spectrum is corrected for that. If p, d or f levels of Tl and uranium form a band edge, spin–orbit coupling mixes them, which can brighten a weak or forbidden transition, though not one that parity forbids, and can shrink the spread between polarisations. r²SCAN misplaces the f levels of uranium, so the transitions from or to them are unreliable."]}, "run_times": {"this_property": ["HSE06 single point with band energies (16 atoms, 30 k-points, bands at 6 k-points, spin-polarised): 11 min on 16 vCPUs (Intel Xeon).", "HSE06 single point with band energies (16 atoms, 30 k-points, bands at 6 k-points, spin-polarised): 9.5 min on 32 vCPUs (Intel Xeon).", "PBEsol+U single point, 2 runs (16 atoms, 9 k-points, spin-polarised): 12 to 20 s each on 4 vCPUs (Intel Xeon).", "PBEsol+U search for the lowest filling of the orbitals (16 atoms, 9 k-points, spin-polarised, light settings): 14 s on 4 vCPUs (Intel Xeon).", "r²SCAN single point with independent-particle optics, 2 runs (16 atoms, 120 k-points, spin-polarised): 44 s (1 k-point for the optics, 48 empty bands) and 10 min (97 empty bands, k·p interpolation between the k-points) on 16 vCPUs (Intel Xeon).", "Together these used 11 vCPU-hours."]}}